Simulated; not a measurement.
{"formula": "BaAgScSe2S", "space_group": "Cmcm", "property": "Seebeck coefficient against doping and temperature", "of": {"carriers": "electrons"}, "method": {"name": "Boltzmann equation at a constant relaxation time, on r²SCAN's bands with spin–orbit coupling", "program": "The DFT code and BoltzTraP2 26.3.1", "known_error": "In our only tests with gaps over 1 eV in r²SCAN, on three oxides and TiCoSb, whose gaps reach 2.2 eV, it fell short of all 14 measured coefficients, typically by a third. Our checks add no k-points between the lines that a note describes, so a value can occasionally be off by several times what they show, above all where many bands cross near an edge, as in a supercell."}, "notes": ["Each mass is that of one parabolic band with as many electrons and the same conductivity or Seebeck coefficient.", "The values without an axis are for grains of all orientations side by side.", "While one sign of carrier conducts, the coefficient depends on how the relaxation time changes with energy, and not on its length. The second set of values has scattering in proportion to the density of states, which in doped crystals missed measurements by more, nearly always falling short, and sometimes had the wrong sign.", "Doping only moves the Fermi level in the static crystal's bands, which is crude at 10²¹ per cm³. Phonon drag and polarons are left out, and whether the crystal can be so doped or so heated isn't calculated.", "The remaining notes are on the crystal's structure and ground state.", "r²SCAN puts Cu's and Ag's filled d levels too high, so such a compound's gap is typically 0.6 to 1.1 eV too narrow, and can close."], "values": {"net_doping_per_cm3": [1e+18, 1e+19, 1e+20, 1e+21], "seebeck_coefficient_microvolt_per_K": {"300 K": [-487, -293, -126, -45], "600 K": [-595, -398, -214, -81], "900 K": [-657, -462, -271, -109]}, "seebeck_coefficient_with_scattering_by_density_of_states_microvolt_per_K": {"300 K": [-430, -236, -75, -14], "600 K": [-522, -325, -141, -32], "900 K": [-576, -383, -193, -50]}, "seebeck_coefficient_by_axis_microvolt_per_K": {"a": {"300 K": [-493, -299, -132, -53], "600 K": [-608, -411, -226, -91], "900 K": [-672, -477, -285, -118]}, "b": {"300 K": [-481, -286, -117, -10], "600 K": [-572, -374, -185, -27], "900 K": [-614, -421, -226, -48]}, "c": {"300 K": [-472, -278, -108, -22], "600 K": [-565, -368, -182, -54], "900 K": [-620, -430, -240, -100]}}, "conductivity_over_relaxation_time_1e18_per_ohm_m_s": {"300 K": [0.034, 0.33, 3.2, 24], "600 K": [0.03, 0.3, 2.9, 23], "900 K": [0.027, 0.26, 2.6, 21]}, "conductivity_over_relaxation_time_by_axis_1e18_per_ohm_m_s": {"a": {"300 K": [0.063, 0.63, 6.2, 57], "600 K": [0.061, 0.61, 6.0, 55], "900 K": [0.058, 0.57, 5.7, 50]}, "b": {"300 K": [0.02, 0.2, 1.8, 8.2], "600 K": [0.016, 0.16, 1.5, 7.2], "900 K": [0.012, 0.12, 1.1, 6.0]}, "c": {"300 K": [0.017, 0.17, 1.4, 6.6], "600 K": [0.013, 0.13, 1.2, 5.9], "900 K": [0.0099, 0.098, 0.91, 5.6]}}, "undoped_seebeck_coefficient_microvolt_per_K": {"600 K": 92, "900 K": 38}, "undoped_seebeck_coefficient_with_scattering_by_density_of_states_microvolt_per_K": {"600 K": 361, "900 K": 192}, "undoped_seebeck_coefficient_by_axis_microvolt_per_K": {"a": {"600 K": -46, "900 K": -132}, "b": {"600 K": 177, "900 K": 198}, "c": {"600 K": 432, "900 K": 403}}, "undoped_conductivity_over_relaxation_time_1e18_per_ohm_m_s": {"600 K": 2.1e-05, "900 K": 0.0023}, "undoped_conductivity_over_relaxation_time_by_axis_1e18_per_ohm_m_s": {"a": {"600 K": 3.8e-05, "900 K": 0.0042}, "b": {"600 K": 1.2e-05, "900 K": 0.0013}, "c": {"600 K": 1.2e-05, "900 K": 0.0014}}, "undoped_carriers_of_each_sign_per_cm3": {"600 K": 320000000000000.0, "900 K": 4.1e+16}, "fermi_level_above_the_conduction_band_bottom_eV": {"300 K": [-0.08, -0.02, 0.07, 0.27], "600 K": [-0.22, -0.1, 0.04, 0.26], "900 K": [-0.39, -0.21, -0.02, 0.23]}, "conductivity_mass_in_electron_masses": {"300 K": [0.84, 0.84, 0.89, 1.2], "600 K": [0.94, 0.94, 0.98, 1.2], "900 K": [1.1, 1.1, 1.1, 1.4]}, "seebeck_mass_in_electron_masses": {"300 K": [0.95, 0.96, 1.0, 1.5], "600 K": [1.1, 1.1, 1.2, 1.4], "900 K": [1.2, 1.2, 1.2, 1.3]}, "highest_power_factor_over_relaxation_time_1e10_W_per_m_K2_s": {"300 K": 5.3, "600 K": 17, "900 K": 27}, "doping_at_that_power_factor_per_cm3": {"300 K": 7e+20, "600 K": 5e+20, "900 K": 5e+20}, "seebeck_coefficient_at_that_power_factor_microvolt_per_K": {"300 K": -56, "600 K": -116, "900 K": -151}, "with_a_coefficient_of_at_least_100_microvolt_per_K": {"highest_power_factor_over_relaxation_time_1e10_W_per_m_K2_s": {"300 K": 5.0}, "doping_at_that_power_factor_per_cm3": {"300 K": 2e+20}, "seebeck_coefficient_at_that_power_factor_microvolt_per_K": {"300 K": -100}}, "gap_of_these_bands_eV": 1.26}, "structure": {"cell": {"a": 4.128, "b": 13.906, "c": 10.249}, "sites": [["Ag", "4c", 0, 0.47, 0.25], ["Ba", "4c", 0, 0.7429, 0.25], ["Sc", "4a", 0, 0, 0], ["Se", "8f", 0, 0.3674, 0.0411], ["S", "4c", 0, 0.0711, 0.25]], "relaxed_in": "r²SCAN", "starting_structure": "a calculated one from the Open Quantum Materials Database"}, "ground_state": {"method": "r²SCAN", "program": "dft", "energy_above_hull_meV_per_atom": 35, "magnetic_order": "none"}, "notes_on_the_results": {"notes": ["The bands have a gap of 1.26 eV, against a gap of 1.29 eV without spin–orbit coupling.", "Within 0.3 eV of their bottom, the conduction bands have minima at the zone-boundary point k = (0, 1, 0) (one valley). Here k is in the reciprocal axes of the conventional cell. Valleys with a barrier of under 15 meV between them count as one. Where two bands cross, the interpolation can make the crossing look like a valley.", "The sums count the calculated bands' states within 1.2 eV of the band edges, with BoltzTraP2's limit on the Fermi function's argument (fd._FD_XMAX) set to 60. For the second set, our script finds the mean squared velocity at each energy in bins of 0.005 meV, on up to eight randomly shifted k-meshes.", "BoltzTraP2 interpolated the bands from 373 k-points that symmetry leaves distinct, and misses further points near the edges by about 1 meV. The crystal's lattice planes lie up to 10.2 Å apart, so each k-point near a band edge was put on a line of 12 across the zone, at right angles to those planes. As a check, the sums were repeated with lines of half as many, and with a Fourier series that is smoother from one line to the next, each time with other random shifts. That changes the given tables of Seebeck coefficients and conductivities by 5% or less, with a coefficient's size taken as at least 86 μV/K and at most 500.", "The undoped values hang on the gap, and the coefficient above all on the assumption that electrons and holes have the same relaxation time. At 600 and 900 K they hold only for a perfect crystal, since a real one's defects can outnumber so few carriers. At 300 K so few carriers cross the gap that they aren't given.", "The highest power factor is sought among the dopings of 10¹⁷ to 10²¹ per cm³ that give the coefficient the carriers' own sign, and leave the Fermi level within 0.5 eV of the gap. At 300 K its coefficient is under 100 μV/K in size, so the carriers' own conduction of heat would leave a poor thermoelectric."]}, "run_times": {"this_property": ["r²SCAN+SOC single point with band energies, 3 runs (12 atoms, 48 k-points): from 16 s (bands at 34 k-points) to 39 s (bands at 81 k-points) on 16 vCPUs, summing to 83 s.", "r²SCAN+SOC single point with band energies (12 atoms, 48 k-points, bands at 217 k-points): 2.0 min on 16 vCPUs (Intel Xeon).", "BoltzTraP2, band interpolation and Boltzmann transport, 3 runs (12 atoms, 13 bands): from 10 s (275 irreducible k-points) to 11 s (373 irreducible k-points) on 4 vCPUs (Intel Xeon), summing to 31 s.", "BoltzTraP2, band interpolation and search for valleys (12 atoms, 13 bands, 162 irreducible k-points): 2 s on 4 vCPUs (AMD EPYC).", "Together these used 57 vCPU-minutes."]}}